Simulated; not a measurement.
{"formula": "LiAlSi2O6", "space_group": "C2/c", "property": "the elastic constants, and the bulk, shear and Young's moduli, in a hybrid", "method": {"name": "small strains in a hybrid, starting from the crystal as relaxed in r²SCAN0", "program": "dft", "run_in": "r²SCAN0", "as_run": ["The DFT code strained the relaxed crystal in r²SCAN0. Its stresses are corrected for a coarse k-mesh by runs of r²SCAN."], "in_general": "The crystal is strained slightly along each independent direction, in the hybrid that relaxed it and its own magnetic order. Each cell's atoms are relaxed on a coarse k-mesh, and r²SCAN's change of stress on a fine one corrects for that, except in a magnetic or correlated insulator, or where a strain nearly closes r²SCAN's gap. The moduli are Hill's means at 0 K. The DFT code relaxes the crystal and each strained cell's atoms, and gives the stresses. Our own scripts combine them and fit the constants."}, "notes": ["The DFT code strained the relaxed crystal in r²SCAN0. Its stresses are corrected for a coarse k-mesh by runs of r²SCAN."], "values": {"bulk_modulus_in_GPa": 155, "shear_modulus_in_GPa": 90, "Young's_modulus_in_GPa": 225}, "structure": {"cell": {"a": 9.439, "b": 8.336, "c": 5.192, "beta": 110.42}, "sites": [["Li", "4e", 0, 0.229, 0.25], ["Al", "4e", 0, 0.5926, 0.25], ["Si", "8f", 0.2061, 0.0937, 0.7416], ["O", "8f", 0.1096, 0.4171, 0.1418], ["O", "8f", 0.1349, 0.2675, 0.7006], ["O", "8f", 0.1443, 0.0159, 0.4367]], "relaxed_in": "r²SCAN0", "starting_structure": "a measured one from the Crystallography Open Database"}, "notes_on_the_results": {"notes": ["Elastic constants in GPa (atoms relaxed under strains of about 1%, x along a and y in the plane of a and b): C₁₁ = 241, C₁₂ = 104, C₁₃ = 112, C₂₂ = 241, C₂₃ = 95.5, C₃₃ = 300, C₄₄ = 109, C₅₅ = 109, C₆₆ = 88.6, C₁₅ = 34.8, C₂₅ = 1.7, C₃₅ = −16.9, C₄₆ = 2.1.", "A polycrystal, by Hill's mean: bulk modulus 155 GPa, shear modulus 89.7 GPa, Young's modulus 225 GPa, Poisson's ratio 0.26.", "Held at the hybrid's lattice and not its own, and with its atoms relaxed, r²SCAN gives a bulk modulus of 159 GPa and a shear modulus of 88.5 GPa."]}, "run_times": {"this_calculation": ["r²SCAN relaxation in a fixed cell for the elastic constants, 9 runs (20 atoms, 96 k-points): from 31 s (8 steps) to 53 s (10 steps) on 16 vCPUs, summing to 6.0 min.", "r²SCAN0 relaxation in a fixed cell for the elastic constants, 8 runs (20 atoms, 18 k-points): from 77 s (5 steps) to 3.0 min (7 steps) on 16 vCPUs, summing to 18 min.", "r²SCAN single point for the elastic constants, 12 runs (20 atoms): from 4 s (18 k-points) to 13 s (96 k-points) on 4 vCPUs, summing to 77 s.", "r²SCAN single point for the elastic constants, 4 runs (20 atoms, 96 k-points): 3 to 6 s each on 16 vCPUs, summing to 18 s.", "Together these used 6.7 vCPU-hours."]}}